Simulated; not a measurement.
{"formula": "Sc2Ru5P3", "space_group": "Cmc2_1", "property": "Mössbauer parameters", "of": {"nucleus": "99Ru"}, "method": {"name": "r²SCAN", "program": "dft", "known_error": "In our tests its isomer shifts missed 11 measured ones by 0.06 mm/s on average, of a range of 1.9."}, "notes": ["The parameters are for atoms at rest. Velocities are for the γ ray of 89.4 keV. The coupling is eQVzz, for the excited level's tabulated quadrupole moment Q of +231 mb (Stone, IAEA, INDC(NDS)-0833, 2021). A site's number counts its element's sites in the structure's order.", "The isomer shift is against Ru metal, from the density at the nucleus by a straight line that is fitted to the measured shifts of 11 sites. Four of those are complex ions, which we calculated in salts of our own choice. We haven't compared this nucleus's calculated couplings with measured ones."], "values": {"sites": {"Ru1": {"isomer_shift_mm_per_s": -0.3, "quadrupole_coupling_mm_per_s": -0.34, "Vzz_1e21_V_per_m2": -4.37, "asymmetry": 0.72, "Vzz_axis": "along a"}, "Ru2": {"isomer_shift_mm_per_s": -0.35, "quadrupole_coupling_mm_per_s": 0.43, "Vzz_1e21_V_per_m2": 5.56, "asymmetry": 0.3, "Vzz_axis": "at 69° to its shortest bond (to P)"}, "Ru3": {"isomer_shift_mm_per_s": -0.32, "quadrupole_coupling_mm_per_s": 0.51, "Vzz_1e21_V_per_m2": 6.62, "asymmetry": 0.07, "Vzz_axis": "at 63° to its shortest bond (to P)"}, "Ru4": {"isomer_shift_mm_per_s": -0.58, "quadrupole_coupling_mm_per_s": -0.14, "Vzz_1e21_V_per_m2": -1.85, "asymmetry": 0.66, "Vzz_axis": "along b (towards a neighbouring P)"}, "Ru5": {"isomer_shift_mm_per_s": -0.37, "quadrupole_coupling_mm_per_s": -0.4, "Vzz_1e21_V_per_m2": -5.19, "asymmetry": 0.11, "Vzz_axis": "towards a neighbouring P"}}, "mean_isomer_shift_mm_per_s": -0.38}, "structure": {"cell": {"a": 3.971, "b": 23.118, "c": 6.164}, "sites": [["Sc", "4a", 0, 0.0205, 0], ["Sc", "4a", 0, 0.327, 0.0198], ["Ru", "4a", 0, 0.0962, 0.3551], ["Ru", "4a", 0, 0.2064, 0.8156], ["Ru", "4a", 0, 0.2076, 0.2412], ["Ru", "4a", 0, 0.3697, 0.5378], ["Ru", "4a", 0, 0.4436, 0.1594], ["P", "4a", 0, 0.1085, 0.7376], ["P", "4a", 0, 0.2716, 0.5289], ["P", "4a", 0, 0.4566, 0.7856]], "relaxed_in": "r²SCAN", "starting_structure": "a calculated one from the Alexandria database"}, "ground_state": {"method": "r²SCAN", "program": "dft", "energy_above_hull_meV_per_atom": 76, "magnetic_order": "none"}, "notes_on_the_results": {"notes": ["By Löwdin's projections, Ru2's d orbitals hold 7.49 electrons, and dxy + dx²−y² − (dxz + dyz)/2 − dz² is +0.05, with z along the axis of Vzz; Ru3's d orbitals hold 7.46 electrons, and dxy + dx²−y² − (dxz + dyz)/2 − dz² is +0.01, with z along the axis of Vzz; Ru5's d orbitals hold 7.54 electrons, and dxy + dx²−y² − (dxz + dyz)/2 − dz² is −0.17, with z along the axis of Vzz. These counts move charge from anions to cations, so they compare only between sites with like neighbours, and to about 0.03 electron. A positive imbalance makes Vzz more positive, but uneven p orbitals, which aren't counted, often outweigh it."]}, "run_times": {"this_property": ["r²SCAN single point with electric field gradients, 2 runs (20 atoms): 37 s (360 k-points) and 72 s (972 k-points) on 16 vCPUs.", "r²SCAN single point (20 atoms, 360 k-points): 53 s on 16 vCPUs (Intel Xeon).", "Together these used 43 vCPU-minutes."]}}